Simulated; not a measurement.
{"formula": "Ba5Sn4", "space_group": "C2/m", "property": "plasma frequency and Fermi velocity", "method": {"name": "r²SCAN", "program": "The DFT code and BoltzTraP2 26.3.1", "known_error": "In our tests on 28 metals, its plasma frequencies missed the measured ones by 13% in the median and were mostly too high, most of all in the magnets Fe and FeSn, at 1.7 and 2.6 times the measured."}, "notes": ["BoltzTraP2 interpolated the bands from 3494 irreducible k-points. The sums over the Fermi surface are at 300 K, without spin–orbit coupling. The plasma frequency is Drude's, unscreened. All electrons are taken to have one mean free path λ, which isn't calculated. Correlations that make electrons heavier are left out."], "caution": "Some of these results are doubtful; see the notes after them.", "structure": {"cell": {"a": 12.44, "b": 5.437, "c": 11.889, "beta": 112.76}, "sites": [["Ba", "2a", 0, 0, 0], ["Ba", "4i", 0.0963, 0, 0.3964], ["Ba", "4i", 0.2439, 0, 0.8242], ["Sn", "4i", 0.3882, 0, 0.3881], ["Sn", "4i", 0.4473, 0, 0.1686]], "relaxed_in": "r²SCAN", "starting_structure": "a calculated one from the Alexandria database"}, "values": {"plasma_frequency_eV": 0.87, "rms_fermi_velocity_1e5_m_per_s": 2.64, "resistivity_times_mean_free_path_1e-16_ohm_m2": 192, "lowest_plasma_frequency_eV": 0.65, "highest_plasma_frequency_eV": 1.05, "resistivity_times_mean_free_path_along_best_axis_1e-16_ohm_m2": 143, "resistivity_times_mean_free_path_along_worst_axis_1e-16_ohm_m2": 293}, "ground_state": {"method": "r²SCAN", "program": "dft", "energy_above_hull_meV_per_atom": 27, "magnetic_order": "none"}, "notes_on_the_results": {"notes": ["The plasma frequency is 1.05 eV along b, 0.85 normal to the ab plane and 0.65 along a, with a root mean square of 0.87. On their own k-mesh, these sums have 0.17 states per eV and atom at the Fermi level.", "The resistivity times λ is 143 × 10⁻¹⁶ Ω m² along b, 190 at 3° from the normal to the ab plane and 293 at 3° from a, with a harmonic mean of 192.", "In this method it has few carriers, whose number rests on a slight overlap of the bands, so these figures are only rough."]}, "run_times": {"this_property": ["r²SCAN single point with band energies, 10 runs (9 atoms, 128 k-points): from 15 s (bands at 69 k-points) to 75 s (bands at 1,747 k-points) on 16 vCPUs, summing to 5.4 min.", "BoltzTraP2, band interpolation and Boltzmann transport, 4 runs (9 atoms, 5 bands): from 3 s (69 irreducible k-points) to 7 s (1,214 irreducible k-points) on 4 vCPUs (AMD EPYC), summing to 18 s.", "BoltzTraP2, band interpolation and Boltzmann transport (9 atoms, 5 bands, 3,494 irreducible k-points): 31 s on 32 vCPUs (AMD EPYC).", "Together these used 1.7 vCPU-hours."]}}